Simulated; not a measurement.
{"formula": "ScNb3S6", "space_group": "P6_322", "property": "spin–orbit splittings at the band edges", "method": {"name": "r²SCAN with spin–orbit coupling", "program": "dft", "known_error": "In our tests on 11 semiconductors with no atom heavier than tellurium, r²SCAN's split-off energies were typically 5% under the measured ones (in Carrier and Wei, arXiv:cond-mat/0403409), while its gaps are usually too narrow, and its spin splittings have had only one test against measurement (Sakano et al., arXiv:1205.3005)."}, "notes": ["The bands, and so the gap, were made self-consistent with spin–orbit coupling, with no atom moved."], "caution": "Some of these results are doubtful; see the notes after them.", "structure": {"cell": {"a": 5.809, "c": 12.968}, "sites": [["Sc", "2c", "1/3", "2/3", 0.25], ["Nb", "2a", 0, 0, 0], ["Nb", "4f", "1/3", "2/3", 0.5012], ["S", "12i", -0.0003, 0.3317, 0.1212]], "relaxed_in": "r²SCAN", "starting_structure": "a guess, made by putting other elements into another crystal's structure, and relaxing or resizing it with learned potentials"}, "values": {"r²SCAN_gap_without_the_coupling_eV": 0.37, "r²SCAN_gap_with_the_coupling_eV": 0.37, "valence_top_at": "Γ", "conduction_bottom_at": "M", "valence_spin_splitting_meV": 0, "valence_spin_splitting_coefficient_α_eV_Å": "under 0.05", "conduction_spin_splitting_meV": 0, "conduction_spin_splitting_coefficient_α_eV_Å": 0.07}, "ground_state": {"method": "r²SCAN", "program": "dft", "energy_above_hull_meV_per_atom": 0, "magnetic_order": "none"}, "notes_on_the_results": {"notes": ["r²SCAN's gap with the coupling, 0.37 eV, is well under HSE06's with spin–orbit coupling, 0.72, which can make the spin splittings many times too large.", "Without the coupling, neither edge is a threefold level that lies clear of the other bands, so no split-off energy is given.", "Spins at the valence edge: the band's two branches lie within 1 meV of each other. Near Γ they have no splitting that is linear in k, or one with a coefficient under 0.05 eV Å.", "Spins at the conduction edge: the band's two branches lie within 1 meV of each other. Near M they part by 2αk, with a linear coefficient α of 0.07 eV Å along [0 0 1], under 0.05 along [2 1 0], and next to nothing at right angles to both. The spins turn the opposite way to k as k goes round the point, in Dresselhaus's pattern. Their component along any one axis makes up at most 73% of their squared length, with each direction of k weighted by its splitting squared. Rashba's pattern makes up 0% of the spins' squared length, with the same weights.", "The remaining notes are on the crystal's structure and ground state.", "In r²SCAN, a gap as narrow as this crystal's is often half the real one, or less."]}, "run_times": {"this_property": ["r²SCAN+SOC single point with band energies (20 atoms, 75 k-points, with a search for the band edges over many further k-points): 57 s on 16 vCPUs (AMD EPYC)."]}}